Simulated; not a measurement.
{"formula": "K3Ba2TcO6", "space_group": "C2/m", "property": "relaxed structure and formation energy", "method": {"name": "r²SCAN", "program": "dft", "known_error": "On oxides and halides in our tests, it missed measured formation enthalpies by 0.07 eV per atom and volumes by 1% on average. Its competing phases and elements may have used any of our builds. Put on one zero, their energies agreed within 0.13 meV per atom in nine of ten, but about one magnetic run in fifty ended in another state."}, "notes": ["A learned potential took the relaxation's first steps, and DFT finished it. No distortion of lower symmetry was looked for, except any that an order of spins or orbitals brings, so the crystal may be unstable against one.", "The hull is built from a list of measured and predicted phases of these elements, in the same method. Most of those were relaxed by a learned potential and then loosely by DFT, which in a few left the potential's cell as it was.", "In our tests the cohesive energies of 22 transition metals missed by 0.4 eV per atom on average, and a compound carries its elements' errors in proportion.", "The density takes Tc's mass number as 98.", "A label such as K1 counts that element's sites, in the structure's order.", "The formation energy is relative to bcc K, bcc Ba, hcp Tc and O₂ molecules.", "Our list of phases has no other structure of this formula, so none was compared.", "Technetium has no stable isotope, so this crystal is radioactive.", "Its gap is called direct or indirect in the zone of the magnetic cell, which is twice as large as the crystal's primitive cell and folds its bands.", "r²SCAN can choose the wrong magnetic order, or give one to a crystal that really has none."], "caution": "Some of these results are doubtful; see the notes after them.", "structure": {"cell": {"a": 6.323, "b": 11.054, "c": 6.453, "beta": 109.72}, "sites": [["K", "2a", 0, 0, 0], ["K", "4g", 0, 0.3484, 0], ["Ba", "4h", 0, 0.1672, 0.5], ["Tc", "2d", 0, 0.5, 0.5], ["O", "4i", 0.2891, 0, 0.6884], ["O", "8j", 0.1898, 0.3726, 0.6906]], "relaxed_in": "r²SCAN", "before_relaxation": {"source": "a calculated one from the Alexandria database", "space_group": "C2/m", "cell": {"a": 6.401, "b": 11.195, "c": 6.529, "beta": 108.95}, "sites": [["K", "2a", 0, 0, 0], ["K", "4g", 0, 0.3493, 0], ["Ba", "4h", 0, 0.1679, 0.5], ["Tc", "2d", 0, 0.5, 0.5], ["O", "4i", 0.2965, 0, 0.686], ["O", "8j", 0.1928, 0.3705, 0.6918]]}}, "values": {"formation_energy_eV_per_atom": -2.035, "energy_above_hull_meV_per_atom": 43, "cohesive_energy_eV_per_atom": 4.53, "band_gap_eV": 0.36, "gap_is_direct": false, "least_direct_gap_eV": 0.46, "density_g_per_cm3": 4.58, "volume_Å3_per_atom": 17.69, "magnetic_order": "antiferromagnetic", "kind_of_order_is_decided_in_this_method": true, "net_moment_μB_per_formula_unit": 0.0, "dimensions_of_bonding": 3, "is_polar": false, "nearest_neighbours_Å": {"Tc–O": 1.99, "Ba–O": 2.6, "K–O": 2.61}, "neighbours": {"K1": "6 O (4 at 2.68 and 2 at 3.14 Å)", "K2": "6 O (2 at 2.61, 2 at 2.67 and 2 at 3.34 Å) and 1 K at 3.35 Å", "Ba": "6 O (2 at 2.60, 2 at 2.67 and 2 at 2.68 Å)", "Tc": "6 O (4 at 1.99 and 2 at 2.09 Å) [TcO₆ octahedron]", "O1": "1 Tc at 2.09 Å, 2 Ba at 2.60 Å and 3 K (2 at 2.61 and 1 at 3.14 Å)", "O2": "1 Tc at 1.99 Å, 2 Ba at 2.67 and 2.68 Å and 3 K (1 at 2.67, 1 at 2.68 and 1 at 3.34 Å)"}, "shortest_distances_of_other_pairs_Å": {"K–Tc": 3.64, "Ba–Ba": 3.65, "Ba–Tc": 3.66, "K–Ba": 3.68}, "lowest_mixture_of_other_formulas": [{"formula": "K4TcO5", "space_group": "I4", "share_of_atoms": 0.476, "formation_energy_eV_per_atom": -1.722, "structure_is_from": "Alexandria"}, {"formula": "BaO", "space_group": "Fm-3m", "share_of_atoms": 0.286, "formation_energy_eV_per_atom": -2.759, "structure_is_from": "the Materials Project"}, {"formula": "K5Tc2O6", "space_group": "C2/c", "share_of_atoms": 0.155, "formation_energy_eV_per_atom": -1.645, "structure_is_by_analogy": true}, {"formula": "Ba2TcO4", "space_group": "I4/mmm", "share_of_atoms": 0.083, "formation_energy_eV_per_atom": -2.573, "structure_is_by_analogy": true}], "energy_above_that_mixture_meV_per_atom": 43}, "notes_on_the_results": {"notes": ["Through its 6 O, Ba shares edges with 3 Ba and 3 Tc. Through its 6 O, Tc shares edges with 6 Ba. That count leaves out K.", "Without a U, the gap in r²SCAN of a compound with moments on an open d shell can be several times too narrow."]}, "run_times": {"relaxation_and_ground_state": ["The learned potential PET-MAD, first guess at the structure, which DFT may not use (12 atoms): 16 s on 4 vCPUs (AMD EPYC).", "r²SCAN single point, 3 runs (12 atoms): from 12 s (4×4×4 k-mesh, light settings) to 54 s (45 k-points, spin-polarised) on 4 vCPUs (Intel Xeon), summing to 87 s.", "r²SCAN single point, 9 runs (spin-polarised): from 11 s to 18 s (both of those: 24 atoms, 32 k-points, light settings) on 16 vCPUs (Intel Xeon), summing to 2.2 min.", "r²SCAN relaxation (12 atoms, 192 k-points, spin-polarised, 7 steps): 16 s on 16 vCPUs (AMD EPYC).", "r²SCAN single point with band energies, 2 runs (24 atoms, 96 k-points, spin-polarised): 40 s (bands at 29 k-points) and 80 s (bands at 119 k-points) on 16 vCPUs (Intel Xeon).", "Together these used 78 vCPU-minutes."]}}